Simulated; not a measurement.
{"formula": "VO(AsO4)", "space_group": "Pnma", "property": "pair of antisites", "of": {"defect": "As and V on each other's sites", "charge": 0}, "method": {"name": "r²SCAN supercell, relaxed in a fixed cell", "program": "dft", "known_error": "It wasn't checked against measurement; in our tests larger cells changed it by up to 0.52 eV, and may change it by more where the two atoms aren't neighbours or leave their sites."}, "notes": ["Two nearby atoms of unlike elements, from among As and V, were exchanged in a supercell of 112 atoms that repeats every 12.4 Å, and all atoms were relaxed in the fixed cell.", "Only the neutral defect was calculated, though in a crystal with a gap a charged one may cost less.", "The remaining notes are on the crystal's structure and ground state.", "In our tests on thirteen oxides of pentavalent V, the gap in r²SCAN was from 13% narrower than the measured one to 30% wider, and more often wider."], "values": {"energy_to_exchange_two_nearby_atoms_eV": 1.36}, "structure": {"cell": {"a": 7.812, "b": 6.337, "c": 7.328}, "sites": [["V", "4c", 0.1714, 0.25, 0.2364], ["As", "4c", 0.3805, 0.25, 0.6184], ["O", "4c", 0.0632, 0.25, 0.0027], ["O", "4c", 0.2016, 0.25, 0.4871], ["O", "4c", 0.3627, 0.25, 0.1696], ["O", "8d", 0.1207, 0.5401, 0.2572]], "relaxed_in": "r²SCAN", "starting_structure": "a calculated one from the Materials Cloud three-dimensional crystals database, as copied in the data set Massive Atomic Diversity"}, "ground_state": {"method": "r²SCAN", "program": "dft", "energy_above_hull_meV_per_atom": 0, "magnetic_order": "none"}, "notes_on_the_results": {"notes": ["The cheapest pair is As–V (3.31 Å), whose exchange takes 1.36 eV.", "The mean distance to the atoms that were nearest to each site goes from 1.68 to 1.71 Å with V on As's site (4 O) and from 1.57 to 1.63 Å with As on V's site (1 O).", "The crystal's gap in r²SCAN is 2.26 eV, and the swap leaves no level deep in it, and no free electrons or holes. Its filled levels lie up to about 0.2 eV above the valence band.", "The swap is set against the supercell relaxed without it, which lies 0.03 eV under the undistorted crystal. A learned potential (PET-OMat) finds the crystal itself ready to distort, as DFT does, so DFT started from the undistorted crystal. Other minima weren't looked for, and one may be lower. Also relaxed: As–V (3.45 Å), 0.06 eV higher; As–V (3.24 Å), 0.07 eV higher."]}, "run_times": {"this_property": ["The learned potential PET-OMat, relaxations of a supercell with an antisite pair (112 atoms, 3 defect positions): 2.4 min on 16 vCPUs (AMD EPYC).", "r²SCAN relaxation in a fixed cell, 4 runs (112 atoms, 4 k-points): from 36 s (6 steps) to 63 s (11 steps) on 16 vCPUs (AMD EPYC), summing to 3.2 min.", "r²SCAN single point, 10 runs (112 atoms): from 36 s (4 k-points, spin-polarised) to 73 s (16 k-points) on 16 vCPUs (AMD EPYC), summing to 8.1 min.", "r²SCAN single point, 2 runs (28 atoms): 11 s (16 k-points) and 19 s (64 k-points) on 4 vCPUs (AMD EPYC).", "Together these used 3.7 vCPU-hours.", "Its runs, timed or not, include those on the perfect crystal."]}}